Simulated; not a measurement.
{"subject": "A step of wet etching: the Sn–O bond of Sn(OH)₃–OGa(OH)₂(H₂O), attacked in water by water, with 3 further water molecules", "context": "The cluster is a free molecule that stands for one site of an oxide of In, Ga, Zn or Sn, such as IGZO or ITO, with no lattice to hold it. A metal starts with at most four neighbours here, fewer than it has in many solids, and so may react far more easily than its film. Its levels include its uptake of water, which is taken to be fast, so they aren't like for like with a nonmetal's. It can take up only the case's own few waters, which it shares with any second metal, so it may still have too few. The etchant is met in rinses and every aqueous bath. Clusters and etchants are crossed systematically, so this needn't be a workable etch, and one step's rate isn't a film's etch rate.", "cluster_smiles": "[OH][Ga]([OH])(<-[OH2])[O:2][Sn:1]([OH])([OH])[OH]", "etchant_smiles": "[OH2:3]", "numbered_atoms": "1 is the centre, 2 leaves it, and 3 or an atom like it attacks. Protons on N, O, S and halogens are free to move, so the names are of the starting forms.", "total_charge": 0, "method": {"search": "A learned potential (OrbMol-v2), with a correction for the solvent that we fitted to DFT, searched at random for the complexes, intermediates and saddles, with protons passing directly or by way of the other molecules. It kept only paths on which the named etchant breaks the named bond, though a water may bind the centre too, and which leave the cluster's other bonds whole. So an attack by another of the molecules, on another bond or on a capping group may be faster. It also left out structures with a further bridge to a metal, which can be much lower. Most of that search ran on a quicker network that we taught to copy the potential, which then refined the lowest. A second search tried more of the waters on each metal, and other ways of sharing them and their protons, at the minima and saddles of the likelier paths, and a third did so again at those that then seemed to decide the barrier. DFT converged those that seemed clearly lower, and ωB97M-V chose among them. B3LYP-D4 binds each of a metal's ligands about 10 kJ/mol more weakly than ωB97M-V. That, and its liking for H₃O⁺, were then allowed for in choosing those forms, the paths and the side wells. All structures are closed shells, so no path by way of radicals, or of the solid's own electrons and holes, was searched.", "structures_and_vibrations": "B3LYP-D4 in PySCF, in a C-PCM continuum of water with SMD's radii (but at least 2 Å for metals), then converged the lowest candidates, followed each saddle downhill to both its ends by relaxations in short steps, and gave the vibrations, by differences of its forces. Its basis is def2-SVP on H to F, and def2-TZVP on heavier atoms without the main groups' f functions, with diffuse functions on N, chalcogens and halogens. Every structure, vibration and energy here is from DFT or beyond. ", "energies": "Final energies are single points by PySCF, in the def2-TZVPD basis with density fitting, in SMD's continuum of water at 25 °C, with SMD18's radii for Br and I and at least 2 Å for each metal. Elements past Kr have def2's scalar-relativistic core potentials, and there is no other relativity, no spin–orbit coupling and no counterpoise correction. The second continuum is C-PCM, with 1.2 times the van der Waals radii (1.32 Å for H, and at least 2.4 Å for metals) and no surface tensions. The values in a vacuum are on the same structures. There most ions with two or more negative charges don't bind their last electrons, which only the basis holds in. CCSD(T) is a composite estimate of its basis limit in a vacuum, with ωB97M-V's solvation energy added: Hartree–Fock in quadruple zeta, MP2's correlation extrapolated from triple and quadruple zeta (both by PySCF), and Psi4's DLPNO-CCSD(T) less its local MP2 in triple zeta, with its normal cut-offs, but for a tight one on pairs and looser ones on triples. The bases are jun-cc-pV(n+d)Z for H, B to F and Al to Cl, cc-pwCVnZ for the d block, and aug-cc-pwCVnZ less its highest diffuse shell for the heavier p block, with core potentials from Cu on. The d block's outer cores and the heavier p block's d shells are correlated, and other cores are frozen. On 14 small reactions of ours, the local approximation was 0.014 eV (0.6% of their mean size) from canonical CCSD(T) on average, and at most 0.04 eV (3%), and bound every complex a little too weakly.", "charges_and_bond_orders": "Charges, Wiberg's bond orders (both in intrinsic atomic orbitals) and frontier levels are ωB97M-V's in SMD. Atoms are numbered by their lines in that point's own structure, and angles are in degrees.", "free_energies": "A free energy adds to each method's energy the zero-point and thermal terms of a rigid rotor and harmonic oscillator, with Grimme's free-rotor entropy for soft modes, at 1 mol/L. Each state is the lowest arrangement that was found for it, with no symmetry number or entropy of conformers, so values are for one bond. Changes of conformer and of hydrogen bonds, the moves of protons away from an intermediate's centre or within the reactants' and products' complexes, and a metal's uptake of water are all taken to be fast.", "barriers_and_rates": "The barrier is the largest rise in free energy along the path, from the separate reactants, their complex, or any intermediate that is reached before that rise's top. B3LYP-D4, with estimated thermal terms, judges which minima off the path are so reached. But where such a minimum seemed deep enough to raise the barrier, and its way in lay within about 30 kJ/mol of that top, ωB97M-V at 25 °C settles it for all methods. Every method's barrier is along the path that is lowest by ωB97M-V, which needn't be its own lowest. Rates are Eyring's, with no tunnelling or recrossing. The continuum is that of pure water at 25 °C at every temperature, which is a rough stand-in for a hot or concentrated bath, and its own entropy is counted in the energy. Bringing molecules together costs a gas's entropy here, so a barrier from the separate reactants probably grows too fast with temperature, by roughly 15 kJ/mol in 100 K, and these rates give no reliable activation energy."}, "known_errors": "These calculations missed their check against measurements, in every method. On 31 measured rates of molecules in water, ωB97M-V's barriers are 13 kJ/mol (17%) off on average, which is over a hundredfold in rate. It orders 49 of 53 clearly different pairs of molecules' rates rightly, but its differences are about as far off as the measured ones are large. Against 19 etch rates of Si, Ge and their compounds, each taken as one site's barrier, it's 27 kJ/mol (30%) off, and orders only 16 of 21 clear pairs rightly, so it doesn't predict selectivities. Its 22 activation energies are 30 kJ/mol (51%) too low on average. No molecule tested an oxidation, fluoride's attack on Si, or any bond of Si or Ge but Si–O, and nothing tested HfO₂, ZrO₂, a low-k film or any III–V compound but AlN. For metals, ωB97M-V's barriers are 15 kJ/mol (29%) too low on average for eight exchanges on dissolved Al and Ga. Against nine etch rates of metals' oxides they are 44 (54%) too low, and order only 8 of 14 clear pairs rightly. In our own tests, three new searches in place of the one, with an earlier and less thorough way of following them up, moved 102 barriers by 4 kJ/mol (6%) on average, 13 of them by over 10, and by at most 26. Converging and vibrating the structures again in a triple-zeta basis on every atom moved 21 smaller cases' barriers by 1.2 kJ/mol (1.4%) on average, and by at most 4. The forces leave out the grid's response. Adding it, on a finer grid, moved 34 structures' free energies by 0.3 kJ/mol on average (0.4% of a typical barrier), and by at most 3.", "separate_reactants": {"about": "The zero of every level is the cluster alone at 1 mol/L, and the etchant together with its waters at 13.8 mol/L, which is pure water's 55.3 shared among such clusters, each in the continuum. Its metal has taken up no more water there, so the other levels include any that it then binds.", "cluster": {"centre": "Sn6", "centre's_charge": 2.03, "centre's_neighbours": [{"atoms": "Sn6–O5", "group": "O(Ga), which leaves", "length_ang": 1.947, "bond_order": 0.76, "charge": -1.02, "hydrogen_bonds_accepted": 0}, {"atoms": "Sn6–O7", "group": "OH", "length_ang": 1.979, "bond_order": 0.71, "charge": -0.91, "hydrogen_bonds_accepted": 0, "angle_from_the_leaving_atom": 117}, {"atoms": "Sn6–O8", "group": "OH", "length_ang": 1.977, "bond_order": 0.72, "charge": -0.91, "hydrogen_bonds_accepted": 0, "angle_from_the_leaving_atom": 114}, {"atoms": "Sn6–O9", "group": "OH", "length_ang": 2.014, "bond_order": 0.6, "charge": -0.88, "hydrogen_bonds_accepted": 1, "angle_from_the_leaving_atom": 103}], "highest_filled_eV": -10.922, "lowest_empty_eV": -0.224}, "etchant_with_its_waters": {"molecules": "4 H₂O", "highest_filled_eV": -11.552}}, "mechanism": "hydrolysis, in which the metal's uptake of water isn't counted as a step of its own", "lowest_path_found": [{"point": "the reactants' complex", "molecules": "GaSnH₁₃O₁₀ + H₂O", "free_energy_at_25_C_kJ_per_mol": {"ωB97M-V": -72.0, "PBE0-D3(BJ)": -59.1, "r²SCAN-D4": -84.4, "LC-ωPBE-D3(BJ)": -65.6, "ωB97M-V in C-PCM": -79.7}, "energy_without_thermal_terms_by_ωB97M-V_kJ_per_mol": -140.7, "centre": "Sn6", "centre's_charge": 1.96, "centre's_neighbours": [{"atoms": "Sn6–O5", "group": "OH(Ga), which leaves", "length_ang": 2.178, "bond_order": 0.36, "charge": -0.84, "hydrogen_bonds_accepted": 0}, {"atoms": "Sn6–O7", "group": "OH", "length_ang": 2.058, "bond_order": 0.53, "charge": -0.91, "hydrogen_bonds_accepted": 1, "angle_from_the_leaving_atom": 88}, {"atoms": "Sn6–O9", "group": "OH", "length_ang": 2.057, "bond_order": 0.53, "charge": -0.89, "hydrogen_bonds_accepted": 1, "angle_from_the_leaving_atom": 83}, {"atoms": "Sn6–O10", "group": "OH", "length_ang": 2.034, "bond_order": 0.59, "charge": -0.97, "hydrogen_bonds_accepted": 0, "angle_from_the_leaving_atom": 173}, {"atoms": "Sn6–O11", "group": "OH", "length_ang": 2.036, "bond_order": 0.59, "charge": -0.97, "hydrogen_bonds_accepted": 0, "angle_from_the_leaving_atom": 90}, {"atoms": "Sn6–O13", "group": "OH₂", "length_ang": 2.253, "bond_order": 0.3, "charge": -0.73, "hydrogen_bonds_accepted": 0, "angle_from_the_leaving_atom": 87}]}, {"point": "saddle 1", "what": "Between the two ends of its descents, Sn6–O5 breaks.", "unstable_mode_per_cm": "96i", "that_mode_mostly_changes": ["O5–Sn6"], "free_energy_at_25_C_kJ_per_mol": {"ωB97M-V": -17.8, "PBE0-D3(BJ)": -17.3, "r²SCAN-D4": -31.2, "LC-ωPBE-D3(BJ)": -15.1, "ωB97M-V in C-PCM": -27.9}, "energy_without_thermal_terms_by_ωB97M-V_kJ_per_mol": -86.3, "centre": "Sn6", "centre's_charge": 1.97, "centre's_neighbours": [{"atoms": "Sn6–O5", "group": "OH(Ga), which leaves", "length_ang": 3.054, "bond_order": 0.06, "charge": -0.9, "hydrogen_bonds_accepted": 1}, {"atoms": "Sn6–O7", "group": "OH", "length_ang": 2.048, "bond_order": 0.57, "charge": -0.91, "hydrogen_bonds_accepted": 1, "angle_from_the_leaving_atom": 86}, {"atoms": "Sn6–O8", "group": "OH", "length_ang": 2.029, "bond_order": 0.58, "charge": -0.87, "hydrogen_bonds_accepted": 1, "angle_from_the_leaving_atom": 83}, {"atoms": "Sn6–O9", "group": "OH", "length_ang": 1.998, "bond_order": 0.67, "charge": -0.94, "hydrogen_bonds_accepted": 0, "angle_from_the_leaving_atom": 166}, {"atoms": "Sn6–O10", "group": "OH", "length_ang": 1.996, "bond_order": 0.67, "charge": -0.95, "hydrogen_bonds_accepted": 0, "angle_from_the_leaving_atom": 61}, {"atoms": "Sn6–O11", "group": "OH₂", "length_ang": 2.221, "bond_order": 0.33, "charge": -0.73, "hydrogen_bonds_accepted": 0, "angle_from_the_leaving_atom": 86}]}, {"point": "the products' complex", "molecules": "SnH₉O₆⁺ + GaH₄O₄⁻ + H₂O", "free_energy_at_25_C_kJ_per_mol": {"ωB97M-V": -53.6, "PBE0-D3(BJ)": -48.8, "r²SCAN-D4": -68.8, "LC-ωPBE-D3(BJ)": -53.1, "ωB97M-V in C-PCM": -54.6}, "energy_without_thermal_terms_by_ωB97M-V_kJ_per_mol": -115.4, "centre": "Sn6", "centre's_charge": 1.97, "centre's_neighbours": [{"atoms": "Sn6–O5", "group": "OH(Ga), which leaves", "length_ang": 4.093, "bond_order": 0, "charge": -0.88, "hydrogen_bonds_accepted": 1}, {"atoms": "Sn6–O7", "group": "OH", "length_ang": 2.027, "bond_order": 0.6, "charge": -0.97, "hydrogen_bonds_accepted": 0}, {"atoms": "Sn6–O8", "group": "OH", "length_ang": 2.027, "bond_order": 0.6, "charge": -0.97, "hydrogen_bonds_accepted": 0}, {"atoms": "Sn6–O9", "group": "OH₂", "length_ang": 2.194, "bond_order": 0.34, "charge": -0.72, "hydrogen_bonds_accepted": 0}, {"atoms": "Sn6–O10", "group": "OH₂", "length_ang": 2.147, "bond_order": 0.39, "charge": -0.74, "hydrogen_bonds_accepted": 0}, {"atoms": "Sn6–O11", "group": "OH", "length_ang": 2.026, "bond_order": 0.6, "charge": -0.97, "hydrogen_bonds_accepted": 0}, {"atoms": "Sn6–O13", "group": "OH₂", "length_ang": 2.176, "bond_order": 0.36, "charge": -0.73, "hydrogen_bonds_accepted": 0}]}], "barrier": {"at_25_C_kJ_per_mol": {"ωB97M-V": 54.2, "PBE0-D3(BJ)": 41.8, "r²SCAN-D4": 53.2, "LC-ωPBE-D3(BJ)": 50.5, "ωB97M-V in C-PCM": 51.8}, "range_over_the_methods_kJ_per_mol": 12.4, "that_range_as_percent_of_ωB97M-V's_barrier": 23, "by_ωB97M-V_it_runs": "from the reactants' complex to saddle 1", "its_parts_by_ωB97M-V_kJ_per_mol": {"energy_in_a_vacuum": 17.3, "the_continuum": 37.1, "zero_point_energy": -0.5, "thermal_enthalpy": -1.9, "minus_T_times_entropy": 2.2}, "the_same_rise_by_the_structures'_B3LYP-D4_kJ_per_mol": 41.3}, "rates": [{"celsius": 25, "barrier_by_ωB97M-V_kJ_per_mol": 54.2, "log10_of_the_rate_per_second_in_pure_water": {"ωB97M-V": 3.3, "PBE0-D3(BJ)": 5.5, "r²SCAN-D4": 3.5, "LC-ωPBE-D3(BJ)": 3.9, "ωB97M-V in C-PCM": 3.7}}, {"celsius": 80, "barrier_by_ωB97M-V_kJ_per_mol": 54.9, "log10_of_the_rate_per_second_in_pure_water": {"ωB97M-V": 4.7, "PBE0-D3(BJ)": 6.6, "r²SCAN-D4": 4.9, "LC-ωPBE-D3(BJ)": 5.3, "ωB97M-V in C-PCM": 5.1}}, {"celsius": 160, "barrier_by_ωB97M-V_kJ_per_mol": 56.1, "log10_of_the_rate_per_second_in_pure_water": {"ωB97M-V": 6.2, "PBE0-D3(BJ)": 7.7, "r²SCAN-D4": 6.3, "LC-ωPBE-D3(BJ)": 6.6, "ωB97M-V in C-PCM": 6.5}}], "net_reaction": {"about": "That bond's reaction with the neutral reagent, between separate molecules in the continuum with no explicit water, each at 1 mol/L but for water, which is pure. Against eight measured equilibria, ωB97M-V's net reactions are 28 kJ/mol (109%) too favourable for the four in which HF replaces a borate's OH, and 6 (47%) off on average for the rest.", "smiles": "O + [OH][Ga]([OH])(<-[OH2])[O][Sn]([OH])([OH])[OH] >> [OH][Ga]([OH])([OH])<-[OH2] + [OH][Sn]([OH])([OH])[OH]", "free_energy_at_25_C_kJ_per_mol": {"ωB97M-V": -2.6, "PBE0-D3(BJ)": 0.6, "r²SCAN-D4": 1.3, "LC-ωPBE-D3(BJ)": -0.8, "CCSD(T)": -0.9, "ωB97M-V in C-PCM": 2.8}, "energy_without_thermal_terms_by_ωB97M-V_kJ_per_mol": 31.8}, "starts_in_the_search": 12869, "series": ["Sn(OH)₃ bound to a metal through O, in which what changes is the group that leaves", "Sn(OH)₃–OGa(OH)₂(H₂O) with each etchant"], "structures_ang": {"the separate cluster": ["O -2.381 1.336 1.273", "Ga -0.571 1.055 1.256", "O 0.352 1.972 2.545", "O -0.323 -0.885 1.705", "O 0.093 1.187 -0.459", "Sn 0.499 -0.240 -1.719", "O -0.702 -0.440 -3.279", "O 2.225 -0.021 -2.659", "O 0.503 -1.881 -0.553", "H -2.714 1.474 2.173", "H 1.310 1.914 2.405", "H 0.316 -1.042 2.421", "H -0.012 -1.418 0.903", "H -1.635 -0.501 -3.011", "H 2.954 0.146 -2.037", "H 0.086 -2.656 -0.966"], "the reactants' complex": ["O -2.437 1.270 -0.923", "Ga 1.376 0.914 -1.085", "O 0.973 2.200 0.212", "O 2.577 0.995 -2.476", "O 0.392 -0.695 -0.676", "Sn -0.369 -1.384 1.245", "O -2.259 -0.925 0.571", "O 2.875 0.222 0.151", "O 1.609 -1.273 1.797", "O -0.927 -1.878 3.137", "O -0.331 -3.300 0.558", "O -0.220 1.571 -2.269", "O -0.422 0.782 1.861", "H -0.294 1.127 -3.129", "H 0.407 2.902 -0.142", "H -3.247 1.213 -1.452", "H 2.174 1.348 -3.282", "H -2.666 -1.706 0.163", "H 3.527 -0.317 -0.324", "H -2.400 0.422 -0.390", "H -1.894 -1.880 3.212", "H 2.464 -0.383 0.866", "H 1.702 -1.031 2.732", "H -1.110 1.448 -1.801", "H -0.303 -0.842 -1.338", "H 0.024 -3.337 -0.343", "H -1.328 1.131 1.881", "H 0.108 1.406 1.246"], "saddle 1": ["O 0.784 -3.546 -1.101", "Ga 0.877 -1.937 -0.234", "O 2.134 -1.706 1.116", "O 1.316 -0.558 -1.555", "O -0.690 -1.352 0.529", "Sn -0.087 1.474 1.518", "O -1.874 1.994 0.662", "O 0.780 1.652 -0.308", "O 0.401 3.084 2.595", "O -0.776 0.119 2.812", "O 1.923 0.680 2.030", "O -2.408 0.097 -1.191", "O -0.685 -0.413 -3.248", "H 1.648 -3.826 -1.440", "H 3.030 -1.978 0.868", "H -3.365 -0.036 -1.266", "H 1.187 0.337 -1.089", "H -2.594 1.964 1.313", "H 0.619 -0.552 -2.286", "H -0.260 3.787 2.487", "H -0.907 -0.668 2.238", "H 0.170 2.105 -0.913", "H 2.072 -0.279 1.685", "H 2.643 1.214 1.654", "H -1.343 -1.021 -0.121", "H -2.281 0.850 -0.552", "H -1.380 -0.218 -2.571", "H -0.936 -1.267 -3.633"], "the products' complex": ["O 1.762 1.364 0.343", "Ga 2.124 -0.189 1.348", "O 1.559 1.045 -2.334", "O 0.698 -0.450 2.537", "O 1.829 -1.641 0.211", "Sn -1.912 -0.210 -0.629", "O -3.502 0.452 0.440", "O -2.148 0.938 -2.282", "O -0.803 1.500 0.182", "O -0.018 -0.864 -1.401", "O -2.638 -1.985 -1.281", "O 3.800 -0.018 2.084", "O -1.328 -1.190 1.224", "H 2.164 2.165 0.712", "H 1.744 1.281 -1.388", "H -1.228 -2.152 1.120", "H 0.514 0.328 3.085", "H -4.019 1.076 -0.094", "H -0.505 -0.856 1.771", "H -1.139 1.789 1.047", "H 0.484 -0.136 -1.879", "H -2.470 0.396 -3.019", "H -3.560 -2.091 -1.001", "H 3.986 -0.729 2.715", "H 0.672 -1.246 -0.745", "H 0.219 1.470 0.255", "H 2.611 -1.865 -0.315", "H 1.104 1.816 -2.705"]}, "run_times": ["search by a learned potential (OrbMol-v2) plus a model of solvation (28 atoms): 936 s on 32 vCPUs (AMD EPYC).", "convergence of saddles, with the descents to their ends, by B3LYP-D4 in C-PCM water, in PySCF (28 atoms): 983 s on 16 vCPUs (AMD EPYC).", "relaxation of the lowest candidates by B3LYP-D4 in C-PCM water, in PySCF, 4 runs (28 atoms): 321 to 943 s each on 16 vCPUs (AMD EPYC, Intel Xeon).", "search by a learned potential (OrbMol-v2) plus a model of solvation, 5 runs (12 to 28 atoms): 147 to 700 s each on 16 vCPUs (AMD EPYC, Intel Xeon).", "vibrations by B3LYP-D4 in C-PCM water, in PySCF, 4 runs (28 atoms): 547 to 1,079 s each on 32 vCPUs (AMD EPYC).", "def2-TZVPD single points in PySCF, in four functionals in SMD water, and in ωB97M-V also in C-PCM and a vacuum, 5 runs (28 atoms): 865 to 964 s each on 8 vCPUs (AMD EPYC, Intel Xeon).", "relaxation of the lowest candidates by B3LYP-D4 in C-PCM water, in PySCF (16 atoms): 330 s on 8 vCPUs (AMD EPYC).", "vibrations by B3LYP-D4 in C-PCM water, in PySCF (16 atoms): 358 s on 16 vCPUs (Intel Xeon).", "relaxation of the lowest candidates by B3LYP-D4 in C-PCM water, in PySCF, 4 runs (3 to 12 atoms): 17 to 134 s each on 4 vCPUs (AMD EPYC).", "vibrations by B3LYP-D4 in C-PCM water, in PySCF, 4 runs (3 to 12 atoms): 7 to 235 s each on 4 vCPUs (AMD EPYC, Intel Xeon).", "search by a learned potential (OrbMol-v2) plus a model of solvation, 3 runs (3 to 10 atoms): 10 to 220 s each on 4 vCPUs (AMD EPYC).", "def2-TZVPD single points in PySCF, in four functionals in SMD water, and in ωB97M-V also in C-PCM and a vacuum, 5 runs (3 to 16 atoms): 18 to 539 s each on 4 vCPUs (AMD EPYC)."]}